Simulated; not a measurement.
{"formula": "Sr4Ga(CN2)N3", "space_group": "P2_1/c", "property": "surface energy and band edges", "of": {"face": "(0 1 0)", "termination": "half a plane of Sr, with Sr at 0.53 Å beneath it as cut"}, "method": {"name": "r²SCAN on a slab, with HSE06 for the band edges that are marked so", "program": "dft", "known_error": "In our tests on ten faces, ionisation energies were on average 0.4 eV off in HSE06 and 0.8 in r²SCAN, and up to 1.1 and 1.7 too low (MgO), and seven faces' affinities 0.3 and 0.4 eV off on average, and up to 0.9 and 1.2; the surface energy is untested."}, "notes": ["The band edges are the crystal's own, and leave out the face's states in the gap.", "The cut leaves half of one plane on each side, and a face that ends in a whole plane can have very different values.", "The cut breaks 19.1 Sr–N (2.48 to 3.18 Å) and 2.0 Sr–C (2.82 Å) bonds per nm², besides 2.0 Sr–N (3.30 Å) contacts, for the two new faces together.", "The slab is bare and stoichiometric. A learned potential (PET-OMat) chose its cut and starting positions, from which r²SCAN relaxed it, with its middle held. A reconstruction may have been missed.", "The remaining notes are on the crystal's structure and ground state.", "The gap in r²SCAN is typically 20 to 30% too narrow, by our tests."], "caution": "Some of these results are doubtful; see the notes after them.", "values": {"surface_energy_J_per_m2": 1.02, "ionisation_energy_eV": 2.09, "electron_affinity_eV": 0.18, "ionisation_energy_hse06_eV": 2.47, "electron_affinity_hse06_eV": -0.1, "gap_at_face_eV": 0.84, "empty_surface_states_below_conduction_bottom_eV": 1.07, "tensile_surface_stress_averaged_over_directions_N_per_m": -0.1, "outer_atoms_move_out_from_slab_middle_A": {"Sr": -0.16}}, "structure": {"cell": {"a": 13.493, "b": 7.43, "c": 7.439, "beta": 97.99}, "sites": [["Sr", "4e", 0.0189, 0.2487, 0.4943], ["Sr", "4e", 0.1799, 0.5286, 0.7834], ["Sr", "4e", 0.3293, 0.1562, 0.6666], ["Sr", "4e", 0.3541, 0.6795, 0.5156], ["Ga", "4e", 0.1445, 0.5165, 0.2911], ["C", "4e", 0.4536, 0.0527, 0.2956], ["N", "4e", 0.0039, 0.5052, 0.2568], ["N", "4e", 0.2186, 0.6538, 0.1414], ["N", "4e", 0.2226, 0.1406, 0.9571], ["N", "4e", 0.3773, 0.0048, 0.3564], ["N", "4e", 0.4757, 0.6055, 0.2775]], "relaxed_in": "r²SCAN", "starting_structure": "a measured one from the Crystallography Open Database", "slab": {"atoms": 132, "thickness_A": 22.3, "surface_cell": {"a": 7.44, "b": 13.49, "gamma": 98.0}}}, "ground_state": {"method": "r²SCAN", "program": "dft", "energy_above_hull_meV_per_atom": 0, "magnetic_order": "none"}, "notes_on_the_results": {"notes": ["The lowest of the face's empty states lies only 1.25 eV under the vacuum level, and so may reach well outside the face.", "Another cut of this face, which the learned potential puts about as low or lower, wasn't calculated to the end or failed a check."]}, "run_times": {"this_property": ["The learned potential PET-OMat, first guess at the structure, which DFT may not use (44 atoms): 15 s on 4 vCPUs (AMD EPYC).", "The learned potential PET-OMat, screening and relaxations of candidate slabs, 5 runs: from 3.9 min (at most 128 atoms, 1 face) to 25 min (at most 200 atoms, 8 faces) on 16 vCPUs (AMD EPYC), summing to 52 min.", "r²SCAN relaxation in a fixed cell, 9 runs (cell with vacuum): from 29 s (44 atoms, 9 k-points, 6 steps) to 2.4 min (132 atoms, 6 k-points, 7 steps) on 16 vCPUs (AMD EPYC), summing to 14 min.", "r²SCAN single point, 17 runs: from 12 s (44 atoms, 24 k-points) to 2.6 min (132 atoms, 12 k-points, cell with vacuum) on 16 vCPUs (AMD EPYC), summing to 14 min.", "r²SCAN single point (44 atoms, 4 k-points, cell with vacuum): 34 s on 4 vCPUs (AMD EPYC).", "r²SCAN single point with band energies, 4 runs (cell with vacuum): from 92 s (88 atoms, 9 k-points, bands at 16 k-points) to 6.2 min (132 atoms, 12 k-points, bands at 17 k-points) on 16 vCPUs (AMD EPYC), summing to 15 min.", "r²SCAN single point with band energies, 2 runs (44 atoms, 12 k-points, bands at 1 k-point): 28 to 46 s each on 4 vCPUs (AMD EPYC).", "HSE06 single point with band energies (44 atoms, 12 k-points, bands at 1 k-point): 35 s on 32 vCPUs (AMD EPYC).", "HSE06 single point, 4 runs (cell with vacuum): from 53 s (44 atoms, 4 k-points) to 9.0 min (88 atoms, 6 k-points) on 16 vCPUs (AMD EPYC), summing to 17 min.", "Together these used 30 vCPU-hours.", "These runs were for 5 cuts of its faces together."]}}